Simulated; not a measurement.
{"formula": "Cd3ZnO4", "space_group": "Pmn2_1", "property": "point defect", "of": {"defect": "Zn on Cd's site", "site": ["Cd", "4b", 0.2477, 0.3307, 0.498]}, "method": {"name": "HSE06 supercell at one k-point, with the atoms held where r²SCAN left them after a search in PBEsol, and corrected for its size", "program": "VASP 6.6.1, with our DFT code for the band gap and the permittivities, and pydefect 0.10.1 for the correction"}, "notes": ["VASP then ran HSE06 on one of the defect's structures and on the perfect cell, with the atoms held. Those are the states that were stable in r²SCAN or might become so, and the hybrid hasn't tested any other charge. The valence-band top is the perfect cell's highest level, moved by r²SCAN's step from its k-point to the true top, and the gap of 1.3 eV is HSE06's by our DFT code.", "An electron that might trap itself beside it wasn't sought. Only the nearest neighbours are listed, so longer bonds may be left out.", "The remaining notes are on the crystal's structure and ground state.", "The gap of an oxide of Zn, Cd, In or tetravalent Sn in r²SCAN is often half the real one."], "caution": "Some of these results are doubtful; see the notes after them.", "structure": {"cell": {"a": 7.052, "b": 6.117, "c": 5.57}, "sites": [["Cd", "2a", 0, 0.1581, 0], ["Cd", "4b", 0.2477, 0.3307, 0.498], ["Zn", "2a", 0, 0.8292, 0.4963], ["O", "2a", 0, 0.1361, 0.6028], ["O", "2a", 0, 0.8259, 0.1433], ["O", "4b", 0.233, 0.6771, 0.6003]], "relaxed_in": "r²SCAN", "starting_structure": "a calculated one from the Alexandria database"}, "values": {"host_band_gap_eV": 1.3, "stable_charges": [0], "transition_levels": []}, "ground_state": {"method": "r²SCAN", "program": "our DFT code", "energy_above_hull_meV_per_atom": 62, "magnetic_order": "none"}, "notes_on_the_results": {"notes": ["Charges from +2 to −2 were calculated, in a supercell of 64 atoms whose images lie 10.9 Å apart. There, at one mean-value k-point, away from Γ, VASP relaxed 18 defect structures with PBEsol, and then, with r²SCAN, the best at each charge that the defect held. A relaxation stops, often at its first step in the second functional, once it is predicted to gain under 4 meV more in the first or 8 meV in the second, and that gain is counted. One that runs out of steps may have up to 50 meV left. The size correction (after Kumagai and Oba) uses a static permittivity of 10.8 to 11.8 by axis, from our DFT code's perturbation theory with r²SCAN. That functional gives this crystal a direct gap of only 0.27 eV, so the permittivity is a rough one, from a coarse k-mesh that avoids the points of high symmetry. Of two sites it is on the one that is lowest at a charge of 0, by 0.06 eV in PBEsol. Its other charges were started only there, and on another site its levels may differ.", "The defect is neutral at every Fermi level, with no level found in the gap. No positive state was found to be stable in the gap. No negative state was found to be stable in the gap.", "Counting from the valence-band top, the study from r²SCAN's energies, in the same gap, has no level in the gap.", "At a charge of 0, it has 4 O at 1.98 to 2.01 Å, where Cd had 4 O at 2.18 to 2.22 Å."], "on_the_method": {"known_error": "This sort of defect wasn't checked systematically, but donors' levels deeper than 0.1 eV were 0.3 eV from measured ones on average, and anion vacancies' 0.5 eV."}}, "run_times": {"this_property": ["Our DFT code, r²SCAN single point (16 atoms, 48 k-points): 9 s on 4 vCPUs (AMD EPYC 9R45).", "Our DFT code, HSE06 single point (16 atoms, 64 k-points): 3.6 min on 16 vCPUs (AMD EPYC 7R43).", "Our DFT code, r²SCAN single point with band energies (16 atoms, 72 k-points, bands at 4 k-points): 23 s on 4 vCPUs (Intel Xeon 6975P-C).", "Our DFT code, r²SCAN DFPT permittivity and Born charges with their ground state (16 atoms, 36 k-points): 8.4 min on 4 vCPUs (AMD EPYC 9R45).", "Our DFT code, r²SCAN DFPT Γ-point phonons with their ground state (16 atoms, 36 k-points): 23 min on 16 vCPUs (AMD EPYC).", "pydefect, finite-size charge corrections, 14 runs: 2 to 3 s each on 4 vCPUs (AMD EPYC), summing to 29 s.", "Its runs, timed or not, include those on the perfect crystal, and the semilocal search for the defect's structures."]}}